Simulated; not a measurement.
{"formula": "CsFeMo2O8", "space_group": "P-3", "property": "orbital make-up of the electronic states", "method": {"name": "r²SCAN+U (U = 2.5 eV on Fe and 2.7 eV on Mo), with Löwdin's projections of the states", "program": "our DFT code", "known_error": "In our tests on eleven compounds of Cr to Ni, VASP's U, which acts on other orbitals than our DFT code's, gave the d states 1 to 9 points more of the valence edge, in one made the lowest empty state another band's, and moved the d states' centre up by up to 0.4 eV and the anion's p down by up to 0.6 in the five where those were compared, while another choice of orbitals often changes a share by 10 to 60% of itself."}, "notes": ["Our DFT code projects the states on free atoms' orbitals, made orthogonal by Löwdin's method, and our own script averages over energy, so counts and shares are approximate.", "A shell's centre is the mean energy of the middle 80% of its filled states, over all its element's atoms, and its marks are the means around their 10% and 90% points. Its count includes its share of the bonds, so a formally empty shell has one too.", "What a shell has below the lowest energy that is counted, as in the 2s bands of N, O and F, is left out, so its count can be short.", "Energies are from the valence-band top, and states are counted down to −12 eV, or −17 for Cs 5p. A shell may have gaps between its marks, so its centre is a mean and needn't be a level. Weight in a distant band can pull a mark far out, and the centre too.", "The U lowers the filled states of the shell that it acts on and raises the empty ones, so these figures depend on its size.", "The shares of the highest filled and the lowest empty state are means over any states that are degenerate with them. Those within 0.3 eV can differ, since a flatter band nearby can outweigh that state.", "The rest of the states lies in shells that aren't named, such as most elements' outer s, or in no orbital, as between the atoms. Most metals' empty p shells aren't projected on, so their neighbours' counts and shares take in part of that weight.", "The empty d shell of Cs isn't projected on, so the other atoms' shares take in part of that weight.", "These states are calculated without spin–orbit coupling, which would split Cs 5p.", "The remaining notes are on the crystal's structure and ground state.", "In our tests on oxides, the gap in r²SCAN with a U missed measured ones by 0.5 eV on average, and was about as often too wide as too narrow.", "r²SCAN+U can choose the wrong magnetic order, or give one to a crystal that really has none."], "values": {"filled_shells": {"Cs 5p": {"electrons_per_atom": 6.0, "centre_eV": -5.53, "lower_mark_eV": -5.7, "upper_mark_eV": -4.5}, "Fe 3d": {"electrons_per_atom": 5.5, "centre_eV": -5.39, "lower_mark_eV": -6.5, "upper_mark_eV": -1.5}, "Mo 4d": {"electrons_per_atom": 3.4, "centre_eV": -3.43, "lower_mark_eV": -4.8, "upper_mark_eV": -2.3}, "O 2p": {"electrons_per_atom": 4.8, "centre_eV": -1.88, "lower_mark_eV": -4.4, "upper_mark_eV": -0.4}}, "shares_within_0.3_eV_of_the_valence_band_top_percent": {"O 2p": 89, "Fe 3d": 7, "Mo 4d": 1, "the rest": 3}, "shares_within_0.3_eV_of_the_conduction_band_bottom_percent": {"Fe 3d": 82, "Mo 4d": 9, "O 2p": 8, "the rest": 1}, "shares_of_the_highest_filled_state_percent": {"O 2p": 87, "Fe 3d": 9, "Mo 4d": 1, "the rest": 3}, "shares_of_the_lowest_empty_state_percent": {"Fe 3d": 78, "Mo 4d": 14, "O 2p": 6, "the rest": 2}}, "structure": {"cell": {"a": 5.567, "c": 8.219}, "sites": [["Cs", "1a", 0, 0, 0], ["Fe", "1b", 0, 0, 0.5], ["Mo", "2d", "1/3", "2/3", 0.2928], ["O", "2d", "1/3", "2/3", 0.083], ["O", "6g", 0.0882, 0.3248, 0.3577]], "relaxed_in": "r²SCAN+U (U = 2.5 eV on Fe and 2.7 eV on Mo)", "starting_structure": "a calculated one from the Materials Project"}, "ground_state": {"method": "r²SCAN+U", "program": "our DFT code", "energy_above_hull_meV_per_atom": 0, "magnetic_order": "antiferromagnetic"}, "notes_on_the_results": {"notes": ["The highest energy at which Cs 5p holds most of the states is −5.44 eV, and the next band begins 0.25 eV above that."]}, "run_times": {"this_property": ["Our DFT code, r²SCAN+U single point with density of states (24 atoms, 45 k-points, 539-point k-mesh for the density of states, spin-polarised): 3.7 min on 16 vCPUs (AMD EPYC)."]}}